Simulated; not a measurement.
{"formula": "Tl2SnSeS", "space_group": "P2_1/m", "property": "refractive index and optical absorption", "method": {"name": "r²SCAN+rVV10 by independent particles, moved to HSE06's gap, without excitons, local fields, phonons or spin–orbit coupling", "program": "dft", "known_error": "In our tests on 54 crystals with direct gaps over 1.2 eV, it missed the refractive index measured below the gap by 3% on average, while Abbe numbers were about a quarter too high, and absorption near the edge was often only half the measured."}, "notes": ["If p, d or f levels of Tl form a band edge, spin–orbit coupling mixes them, which can shrink the spread between polarisations.", "The remaining notes are on the crystal's structure and ground state.", "Without spin–orbit coupling, a narrow gap in r²SCAN+rVV10 of a compound of Sb, Te, Hg or Tl can be too wide as well as too narrow."], "caution": "Some of these results are doubtful; see the notes after them.", "structure": {"cell": {"a": 8.767, "b": 4.162, "c": 8.914, "beta": 111.43}, "sites": [["Tl", "2e", 0.1083, 0.25, 0.3282], ["Tl", "2e", 0.2389, 0.25, 0.8519], ["Sn", "2e", 0.4934, 0.25, 0.3582], ["Se", "2e", 0.5874, 0.25, 0.8554], ["S", "2e", 0.796, 0.25, 0.426]], "relaxed_in": "r²SCAN+rVV10", "starting_structure": "a calculated one from the Alexandria database"}, "values": {"refractive_index_at_long_wavelengths": 3.51, "electronic_permittivity": 12.3, "refractive_index_at_589_nm": 3.97, "refractive_index_at_589_nm_by_polarisation": {"at 15° from a": 3.73, "along b": 4.1, "at 36° from c": 4.12}, "birefringence_at_long_wavelengths": 0.358, "birefringence_at_589_nm": 0.399, "abbe_number": null, "onset_of_direct_absorption_at_1_per_μm_eV": 0.86, "onset_above_band_gap_eV": 0.13, "onset_of_direct_absorption_at_10_per_μm_eV": 1.61, "direct_absorption_at_589_nm_per_μm": 24, "efficiency_of_an_ideal_solar_cell_0.5_μm_thick_by_direct_absorption_percent": 21.9}, "ground_state": {"method": "r²SCAN+rVV10", "program": "dft", "energy_above_hull_meV_per_atom": 14, "magnetic_order": "none"}, "notes_on_the_results": {"notes": ["Every transition is moved up by 0.15 eV, which makes the least direct gap 0.72 eV, as in HSE06. That is also its band gap.", "The transition across r²SCAN+rVV10's least direct gap, at Γ, is allowed: its Kane energy 2|p|²/m is 1.91 eV, as a mean over polarisations.", "Some polarisation reaches 1 per μm at 0.73 eV, and at 1.21 eV all of them do, a spread of 0.48 eV. The first polarisation lies nearly perpendicular to the ab plane and the last along b, 90° apart.", "Up to 8 eV, the mean ε₂, smoothed by 0.1 eV, has peaks of 14 at 2.9 eV and 14 at 4.0 eV.", "Light of 589 nm lies above the direct gap, so the index there is the real part of a complex one, which we haven't tested and which can change fast with the wavelength. The mean index doesn't rise from 656 nm to 486, where it is 4.22 and 3.74, so it has no Abbe number.", "Sunlight (AM1.5G) offers 59.3 mA/cm² above the band gap of 0.72 eV, of which a film 500 nm thick on a mirror, with no reflection at its front, absorbs 53.4. With only the radiative loss of a perfect absorber with that gap, a film's efficiency would be 21.9%.", "Spin–orbit coupling, which is left out, narrows the least direct gap by 0.08 eV, and may move the onsets by as much.", "The onsets share the error of HSE06's gap. In our tests on 27 semiconductors to which it gave under 1 eV, HSE06 missed the measured gap by 0.2 eV on average."]}, "run_times": {"this_property": ["HSE06 single point with band energies (10 atoms, 63 k-points, bands at 7 k-points): 29 s on 16 vCPUs (Intel Xeon).", "r²SCAN+rVV10 single point with independent-particle optics (10 atoms, 112 k-points, 56-point k-mesh for the optics, 116 bands, k·p interpolation between the k-points): 90 s on 4 vCPUs (Intel Xeon).", "r²SCAN+rVV10 single point with independent-particle optics (10 atoms, 112 k-points, 1 k-point for the optics, 17 empty bands): 47 s on 4 vCPUs (Intel Xeon).", "Together these used 17 vCPU-minutes."]}}